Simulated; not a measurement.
{"formula": "YPdAl2", "space_group": "Cmcm", "property": "relaxed structure and formation energy", "method": {"name": "r²SCAN", "program": "dft", "known_error": "On alloys and other crystals with few anions or none in our tests, it missed measured formation enthalpies by 0.05 eV per atom and volumes by 1.5% on average. Its competing phases and elements may have used one too. Put on one zero, their energies agreed within 0.13 meV per atom in nine of ten, but about one magnetic run in fifty ended in another state."}, "notes": ["A learned potential took the relaxation's first steps, and DFT finished it. No distortion of lower symmetry was looked for, except any that an order of spins or orbitals brings, so the crystal may be unstable against one.", "The hull is built from a list of measured and predicted phases of these elements, in the same method. Most of those were relaxed by a learned potential and then loosely by DFT, which in a few left the potential's cell as it was.", "In our tests the cohesive energies of 22 transition metals missed by 0.4 eV per atom on average, and a compound carries its elements' errors in proportion.", "The states at the Fermi level are averaged over about 0.1 eV.", "The formation energy is relative to hcp Y (ferromagnetic in r²SCAN, unlike the real metal; the moments lower that metal by about 40 meV per Y atom), fcc Pd (ferromagnetic in r²SCAN, unlike the real metal; the moments lower that metal by about 10 meV per Pd atom) and fcc Al.", "Our list of phases has no other structure of this formula, so none was compared."], "values": {"formation_energy_eV_per_atom": -0.837, "energy_above_hull_meV_per_atom": 0, "cohesive_energy_eV_per_atom": 4.69, "band_gap_eV": 0.0, "states_at_fermi_level_per_eV_per_atom": 0.41, "unenhanced_sommerfeld_coefficient_mJ_per_K2_per_mol_of_atoms": 0.97, "density_g_per_cm3": 5.44, "volume_Å3_per_atom": 19.02, "magnetic_order": "none", "dimensions_of_bonding": 3, "is_polar": false, "nearest_neighbours_Å": {"Pd–Al": 2.56, "Y–Pd": 2.89}, "neighbours": {"Y": "3 Pd (1 at 2.89 and 2 at 3.11 Å), 10 Al (4 at 3.10, 2 at 3.23 and 4 at 3.37 Å) and 2 Y at 3.74 Å", "Pd": "6 Al (2 at 2.56 and 4 at 2.62 Å) and 3 Y (1 at 2.89 and 2 at 3.11 Å)", "Al": "3 Pd (1 at 2.56 and 2 at 2.62 Å), 4 Al (1 at 2.71 and 3 at 3.11 Å) and 5 Y (2 at 3.10, 1 at 3.23 and 2 at 3.37 Å)"}, "lowest_mixture_of_other_formulas": [{"formula": "YPd2Al3", "space_group": "P6/mmm", "share_of_atoms": 0.5, "formation_energy_eV_per_atom": -0.902, "structure_is_by_analogy": true}, {"formula": "Y3PdAl5", "space_group": "P-62m", "share_of_atoms": 0.375, "formation_energy_eV_per_atom": -0.708, "structure_is_from": "Alexandria"}, {"formula": "YPdAl", "space_group": "Pnma", "share_of_atoms": 0.125, "formation_energy_eV_per_atom": -0.916, "structure_is_from": "the Materials Project"}], "energy_above_that_mixture_meV_per_atom": -6}, "structure": {"cell": {"a": 4.269, "b": 10.306, "c": 6.917}, "sites": [["Y", "4c", 0, 0.0691, 0.25], ["Pd", "4c", 0, 0.7889, 0.25], ["Al", "8f", 0, 0.3536, 0.0539]], "relaxed_in": "r²SCAN", "before_relaxation": {"source": "a calculated one from the Alexandria database", "space_group": "Cmcm", "cell": {"a": 4.318, "b": 10.266, "c": 6.923}, "sites": [["Y", "4c", 0, 0.0725, 0.25], ["Pd", "4c", 0, 0.7902, 0.25], ["Al", "8f", 0, 0.3583, 0.0537]]}}, "notes_on_the_results": {"notes": ["The relaxed crystal is itself among the listed phases, one built by analogy with a form of YPdGa₂.", "No lower state came from starting with parallel or opposed spins."]}, "run_times": {"relaxation_and_ground_state": ["The learned potential PET-MAD, first guess at the structure, which DFT may not use (8 atoms): 14 s on 4 vCPUs (AMD EPYC).", "r²SCAN single point, 8 runs (8 atoms): from 8 s (240 k-points, light settings) to 25 s (240 k-points, spin-polarised, light settings) on 4 vCPUs (AMD EPYC), summing to 1.9 min.", "r²SCAN single point, 4 runs (16 atoms, spin-polarised, light settings): from 8 s (120 k-points) to 16 s (150 k-points) on 16 vCPUs (AMD EPYC), summing to 48 s.", "r²SCAN relaxation (8 atoms, 240 k-points, 7 steps): 11 s on 16 vCPUs (AMD EPYC).", "r²SCAN single point with band energies (8 atoms, 288 k-points, bands at 262 k-points): 7 s on 16 vCPUs (AMD EPYC).", "Together these used 26 vCPU-minutes."]}}